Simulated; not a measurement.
{"formula": "MgZnTe2", "space_group": "Pmn2_1", "property": "Seebeck coefficient against doping and temperature", "of": {"carriers": "electrons"}, "method": {"name": "Boltzmann equation at a constant relaxation time, on r²SCAN's bands with spin–orbit coupling and without rVV10", "program": "The DFT code and BoltzTraP2 26.3.1", "known_error": "In our only tests with gaps over 1 eV in r²SCAN, on three oxides and TiCoSb, whose gaps reach 2.2 eV, it fell short of all 14 measured coefficients, typically by a third. Our checks add no k-points between the lines that a note describes, so a value can occasionally be off by several times what they show, above all where many bands cross near an edge, as in a supercell."}, "notes": ["Each mass is that of one parabolic band with as many electrons and the same conductivity or Seebeck coefficient.", "The values without an axis are for grains of all orientations side by side.", "While one sign of carrier conducts, the coefficient depends on how the relaxation time changes with energy, and not on its length. The second set of values has scattering in proportion to the density of states, which in doped crystals missed measurements by more, nearly always falling short, and sometimes had the wrong sign.", "Doping only moves the Fermi level in the static crystal's bands, which is crude at 10²¹ per cm³. Phonon drag and polarons are left out, and whether the crystal can be so doped or so heated isn't calculated.", "The remaining notes are on the crystal's structure and ground state.", "The gap in r²SCAN+rVV10 is typically 20 to 30% too narrow, by our tests.", "With spin–orbit coupling a gap in r²SCAN+rVV10 is usually too narrow, so it needn't be nearer the real one than the gap without."], "caution": "Some of these results are doubtful; see the notes after them.", "values": {"net_doping_per_cm3": [1e+18, 1e+19, 1e+20, 1e+21], "seebeck_coefficient_microvolt_per_K": {"300 K": [-263, -100, -54, null], "600 K": [-361, -182, -111, null], "900 K": [-457, -274, -172, null]}, "seebeck_coefficient_with_scattering_by_density_of_states_microvolt_per_K": {"300 K": [-216, -63, 40, null], "600 K": [-298, -117, 20, null], "900 K": [-356, -167, -14, null]}, "seebeck_coefficient_by_axis_microvolt_per_K": {"a": {"300 K": [-264, -102, -65, null], "600 K": [-367, -190, -135, null], "900 K": [-478, -298, -201, null]}, "b": {"300 K": [-262, -99, -44, null], "600 K": [-357, -176, -89, null], "900 K": [-441, -257, -149, null]}, "c": {"300 K": [-263, -100, -48, null], "600 K": [-358, -177, -93, null], "900 K": [-441, -256, -143, null]}}, "conductivity_over_relaxation_time_1e18_per_ohm_m_s": {"300 K": [0.16, 1.5, 10, null], "600 K": [0.15, 1.4, 9.9, null], "900 K": [0.12, 1.2, 8.8, null]}, "conductivity_over_relaxation_time_by_axis_1e18_per_ohm_m_s": {"a": {"300 K": [0.19, 1.8, 14, null], "600 K": [0.17, 1.7, 14, null], "900 K": [0.15, 1.5, 13, null]}, "b": {"300 K": [0.15, 1.4, 8.5, null], "600 K": [0.13, 1.2, 7.7, null], "900 K": [0.11, 0.99, 6.6, null]}, "c": {"300 K": [0.15, 1.4, 9.1, null], "600 K": [0.14, 1.3, 8.3, null], "900 K": [0.11, 1.0, 7.0, null]}}, "fermi_level_above_the_conduction_band_bottom_eV": {"300 K": [-0.01, 0.09, 0.34, null], "600 K": [-0.08, 0.06, 0.3, null], "900 K": [-0.19, 0.0, 0.25, null]}, "conductivity_mass_in_electron_masses": {"300 K": [0.17, 0.18, 0.27, null], "600 K": [0.19, 0.2, 0.29, null], "900 K": [0.23, 0.24, 0.32, null]}, "seebeck_mass_in_electron_masses": {"300 K": [0.16, 0.17, 0.4, null], "600 K": [0.18, 0.19, 0.44, null], "900 K": [0.25, 0.28, 0.54, null]}, "highest_power_factor_over_relaxation_time_1e10_W_per_m_K2_s": {"300 K": 9.4, "600 K": 34, "900 K": 66}, "doping_at_that_power_factor_per_cm3": {"300 K": 5e+20, "600 K": 6e+20, "900 K": 8e+20}, "seebeck_coefficient_at_that_power_factor_microvolt_per_K": {"300 K": -52, "600 K": -93, "900 K": -123}, "with_a_coefficient_of_at_least_100_microvolt_per_K": {"highest_power_factor_over_relaxation_time_1e10_W_per_m_K2_s": {"300 K": 1.6, "600 K": 30}, "doping_at_that_power_factor_per_cm3": {"300 K": 5e+18, "600 K": 4e+20}, "seebeck_coefficient_at_that_power_factor_microvolt_per_K": {"300 K": -137, "600 K": -100}}, "gap_of_these_bands_eV": 2.11}, "structure": {"cell": {"a": 4.408, "b": 8.892, "c": 6.26}, "sites": [["Mg", "2a", 0, 0.1315, 0], ["Zn", "2a", 0, 0.6169, 0.0024], ["Te", "2a", 0, 0.3843, 0.2641], ["Te", "2a", 0, 0.8656, 0.2341]], "relaxed_in": "r²SCAN+rVV10", "starting_structure": "a calculated one from the Alexandria database"}, "ground_state": {"method": "r²SCAN+rVV10", "program": "dft", "energy_above_hull_meV_per_atom": 15, "magnetic_order": "none"}, "notes_on_the_results": {"notes": ["The bands have a gap of 2.11 eV, against a gap of 2.36 eV without spin–orbit coupling.", "Within 0.3 eV of their bottom, the conduction bands have minima at Γ (one valley).", "The sums count the calculated bands' states within 1.2 eV of the band edges, with BoltzTraP2's limit on the Fermi function's argument (fd._FD_XMAX) set to 60. For the second set, our script finds the mean squared velocity at each energy in bins of 0.005 meV, on up to eight randomly shifted k-meshes.", "BoltzTraP2 interpolated the bands from 608 k-points that symmetry leaves distinct, and misses further points near the edges by about 1 meV. The crystal's lattice planes lie up to 8.9 Å apart, so each k-point near a band edge was put on a line of 12 across the zone, at right angles to those planes. As a check, the sums were repeated with lines of half as many, and with a Fourier series that is smoother from one line to the next, each time with other random shifts. That changes the given tables of Seebeck coefficients and conductivities by 1% or less, with a coefficient's size taken as at least 86 μV/K and at most 500.", "A null Seebeck coefficient at one doping is where the Fermi level would lie over 0.5 eV beyond the gap, which wasn't calculated.", "The highest power factor is sought among the dopings of 10¹⁷ to 10²¹ per cm³ that give the coefficient the carriers' own sign, and leave the Fermi level within 0.5 eV of the gap. At 300, 600 and 900 K it is still rising at one of those limits. At 300 and 600 K its coefficient is under 100 μV/K in size, so the carriers' own conduction of heat would leave a poor thermoelectric."]}, "run_times": {"this_property": ["r²SCAN single point, 2 runs (8 atoms): 10 s (36 k-points) and 17 s (144 k-points) on 4 vCPUs (AMD EPYC).", "r²SCAN single point with band energies, 2 runs (8 atoms, 36 k-points): 13 s (bands at 4 k-points) and 32 s (bands at 78 k-points) on 4 vCPUs (AMD EPYC).", "r²SCAN+SOC single point with band energies, 4 runs (8 atoms, 36 k-points): from 12 s (bands at 25 k-points) to 35 s (bands at 102 k-points) on 16 vCPUs (AMD EPYC), summing to 85 s.", "r²SCAN+SOC single point with band energies, 2 runs (8 atoms, 36 k-points, bands at 196 k-points): 7.3 to 7.8 min each on 4 vCPUs (Intel Xeon).", "BoltzTraP2, band interpolation and Boltzmann transport, 3 runs (8 atoms, 18 bands): from 24 s to 34 s (both of those: 608 irreducible k-points) on 4 vCPUs (AMD EPYC), summing to 91 s.", "BoltzTraP2, band interpolation and search for valleys (8 atoms, 18 bands, 222 irreducible k-points): 7 s on 4 vCPUs (AMD EPYC).", "Together these used 95 vCPU-minutes."]}}